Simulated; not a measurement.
{"formula": "BaY2Si3O10", "space_group": "P2_1/m", "property": "electronic permittivity and Born charges", "method": {"name": "HSE06 perturbation theory, with the ions held, on the structure from r²SCAN", "program": "dft", "known_error": "In our tests of HSE06 on 19 crystals without moments, the electronic permittivity was typically 2% from the measured one, and at worst 35% too low."}, "notes": ["The indices and the reflectance, at normal incidence, hold well below the gap and above the vibrations, and the polarisability is by Clausius and Mossotti's relation. A single permittivity is a mean over directions, and the single index and the reflectance follow from the mean electronic permittivity. The principal indices are listed lowest first, and the birefringence is their spread.", "Tensors have x along a and y in the plane of a and b, and a Born tensor is that of the atom at its site's listed position, with a row for each direction of the field. An element's sites are numbered in the structure's order.", "The structure's stability wasn't tested in HSE06.", "The remaining notes are on the crystal's structure and ground state.", "The gap in r²SCAN is typically 20 to 30% too narrow, by our tests."], "values": {"electronic_permittivity": 2.93, "refractive_index": 1.71, "principal_refractive_indices": [1.702, 1.711, 1.726], "birefringence": 0.025, "reflectance_below_the_gap": 0.069, "electronic_polarisability_Å3_per_formula_unit": 20.4, "electronic_permittivity_tensor": [[2.97, 0, -0.02], [0, 2.9, 0], [-0.02, 0, 2.94]], "born_charges_e": [{"site": "Ba", "mean": 2.69, "tensor": [[2.77, 0, -0.1], [0, 2.81, 0], [-0.08, 0, 2.49]]}, {"site": "Y", "mean": 3.72, "tensor": [[3.88, 0.08, -0.05], [0.01, 3.48, 0.01], [-0.1, 0.04, 3.79]]}, {"site": "Si1", "mean": 3.29, "tensor": [[3.21, 0, 0.2], [0, 3.26, 0], [-0.08, 0, 3.41]]}, {"site": "Si2", "mean": 3.26, "tensor": [[3.13, -0.18, -0.14], [0.15, 3.26, -0.01], [0.05, -0.24, 3.4]]}, {"site": "O1", "mean": -2.0, "tensor": [[-2.41, 0, -0.43], [0, -1.87, 0], [-0.44, 0, -1.73]]}, {"site": "O2", "mean": -2.02, "tensor": [[-2.31, 0, 0.38], [0, -2.11, 0], [0.49, 0, -1.66]]}, {"site": "O3", "mean": -2.06, "tensor": [[-2.17, -0.39, 0.52], [-0.41, -1.74, -0.15], [0.48, -0.13, -2.26]]}, {"site": "O4", "mean": -2.04, "tensor": [[-1.71, 0.28, 0.1], [0.26, -1.6, 0.24], [0.05, 0.33, -2.81]]}, {"site": "O5", "mean": -1.95, "tensor": [[-2.19, -0.55, -0.25], [-0.54, -2.22, 0.02], [-0.21, 0, -1.46]]}, {"site": "O6", "mean": -1.91, "tensor": [[-1.58, 0.34, -0.21], [0.4, -2.23, 0.72], [-0.21, 0.66, -1.91]]}]}, "structure": {"cell": {"a": 5.414, "b": 12.2, "c": 6.867, "beta": 106.5}, "sites": [["Ba", "2e", 0.2381, 0.25, 0.4827], ["Y", "4f", 0.1581, 0.599, 0.1842], ["Si", "2e", 0.418, 0.25, 0.0119], ["Si", "4f", 0.3045, 0.5615, 0.7135], ["O", "2e", 0.1249, 0.25, 0.8656], ["O", "2e", 0.6281, 0.25, 0.8858], ["O", "4f", 0.1032, 0.5506, 0.8514], ["O", "4f", 0.1637, 0.6229, 0.5033], ["O", "4f", 0.4326, 0.0547, 0.6903], ["O", "4f", 0.4523, 0.1428, 0.1613]], "relaxed_in": "r²SCAN", "starting_structure": "a measured one from the Crystallography Open Database"}, "ground_state": {"method": "r²SCAN", "program": "dft", "energy_above_hull_meV_per_atom": 0, "magnetic_order": "none"}, "run_times": {"this_property": ["HSE06 single point (32 atoms, 6 k-points): 16 s on 16 vCPUs (AMD EPYC).", "HSE06 DFPT permittivity and Born charges with their ground state (32 atoms, 6 k-points): 5.7 min on 16 vCPUs (AMD EPYC).", "Together these used 95 vCPU-minutes."]}}